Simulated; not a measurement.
{"material": "amorphous Ge₁₄As₈Se₇₈", "family": "selector and phase-change alloys", "design": {"base": "Se", "second": "Ge", "second_percent": 14, "third": "As", "third_percent": 8, "fourth": null, "fourth_percent": 0}, "nominal_atomic_percent": {"As": 8.0, "Ge": 14.0, "Se": 78.0}, "method": "One cell of this glass, which learned potentials quenched from the melt and DFT then relaxed. One cell's values scatter about the glass's. The melts were cooled under a load, which was chosen to bring six trial glasses near their measured densities. So fast a quench leaves more disorder than a real glass has, and the composition may really crystallise or unmix. VASP then calculated the cells in r²SCAN+rVV10 at one k-point, without spin. A cell counts as relaxed if no force is over 0.15 eV/Å. A learned potential proposes how the ions follow a strain or a field, and directions in which it slides are pinned. That can leave one cell's modulus a fifth too high. The moduli are Voigt's averages, an upper bound. Neighbours are counted within 0.4 Å of the sum of their covalent radii but not across four-membered rings, and their means are over the atoms. The mean bond length averages each kind of bond's median. The formation energy is from the elements' crystals and molecules, whose runs had their own cutoff and k-meshes, with no correction. The electrons' responses are plain r²SCAN's. The spectrum is of independent electrons on a finer mesh, with the empty bands raised by HSE06's shift. Tauc's line is fitted where α is 100,000 to 400,000 per cm. The index is at 1550 nm, from that spectrum alone. The index leaves out the defects' absorption, below the Tauc gap or under 0.25 eV in r²SCAN. A nearly gapless cell's index can be a fifth from the others'.", "check_against_measurements": {"summary": "Against measurements on chalcogenide films and glasses, this method's mean error, and its root-mean-square error in a change, were: density 3% low and 4% (32 cases, and 1 with no value); Young's modulus 14% low and 20% (32 cases); index 7% high and 11% (18 cases); dielectric constant κ 4% high and 24% (8 cases, and 2 with no value); Tauc gap 22% low and 29% (27 cases). Over amorphous materials of all sorts, they were 1% high and 2% for 50 bond lengths, and 1% high and 13% for 53 coordination numbers. Between like materials the Tauc gap did no better than predicting no change. There were too few cases to judge dielectric constant κ. No formation energy or thermal conductivity was compared.", "properties": {"density": {"bar": "met", "least_change_taken_as_resolved": "10%"}, "Young's modulus": {"bar": "missed, with an error in a change of 20%, against a bar of 13% and 44% for predicting no change", "least_change_taken_as_resolved": "22%"}, "refractive index": {"bar": "missed, with an error in a change of 11%, against a bar of 3.5% and 22% for predicting no change", "least_change_taken_as_resolved": "13%"}, "mean bond length": {"bar": "missed, with an error in a change of 2.7% among films, against a bar of 2% and 22% for predicting no change", "least_change_taken_as_resolved": "4%"}, "mean coordination number": {"bar": "missed, with an error in a change of 13% (15% among films), against a bar of 10% and 69% for predicting no change", "least_change_taken_as_resolved": "17%"}}, "failed": {"Tauc gap, between like materials": "an error in a change of 29%, against a bar of 9% and 24% for predicting no change"}}, "atoms_in_the_cell": {"As": 8, "Ge": 14, "Se": 78}, "density_g_per_cm3": 4.164, "youngs_modulus_gpa": 13.923, "mean_coordination": 2.38, "mean_bond_length_angstrom": 2.383, "formation_energy_ev_per_atom": -0.055, "static_dielectric_constant": 8.658, "refractive_index": 2.59, "tauc_gap_ev": 1.653, "bulk_modulus_gpa": 11.002, "shear_modulus_gpa": 5.4, "electronic_dielectric_constant": 6.657, "hse06_gap_between_levels_at_gamma_ev": 1.702, "failures": [], "structure_from_the_learned_potential": {"cubic_cell_side_angstrom": 14.57, "positions_angstrom": {"As": [[11.121, 2.493, 12.93], [11.786, 3.671, 6.671], [1.752, 13.852, 13.091], [2.167, 3.533, 2.097], [14.25, 7.241, 1.65], [6.528, 7.464, 12.701], [12.653, 7.201, 6.514], [0.835, 7.821, 12.103]], "Ge": [[10.833, 13.044, 10.395], [8.528, 3.133, 0.845], [14.544, 12.328, 11.029], [10.639, 1.848, 2.629], [8.141, 1.105, 9.682], [5.833, 12.233, 12.755], [3.728, 2.705, 7.247], [13.321, 1.13, 3.888], [3.045, 5.606, 11.42], [1.805, 2.693, 13.6], [7.279, 8.031, 2.839], [5.182, 10.919, 0.9], [0.325, 2.077, 7.018], [10.005, 8.687, 5.313]], "Se": [[0.042, 6.734, 5.22], [8.572, 7.909, 13.886], [3.223, 8.558, 4.934], [0.181, 1.113, 12.973], [11.084, 0.925, 4.753], [3.721, 12.118, 4.241], [6.015, 6.748, 6.357], [2.762, 6.979, 13.315], [3.583, 0.352, 7.683], [3.955, 10.941, 13.421], [9.216, 0.834, 1.037], [3.034, 8.631, 7.352], [1.484, 6.656, 10.006], [3.859, 5.905, 6.284], [3.797, 12.56, 1.965], [0.279, 9.068, 0.319], [4.264, 1.061, 3.937], [4.178, 3.229, 4.936], [12.715, 1.821, 7.91], [11.337, 9.305, 1.003], [14.231, 8.505, 3.719], [10.232, 10.358, 12.47], [9.431, 3.601, 7.264], [0.054, 2.87, 4.788], [8.975, 3.41, 9.544], [8.398, 6.626, 1.244], [7.311, 13.374, 3.805], [9.871, 13.364, 12.555], [5.158, 8.798, 1.995], [10.953, 6.562, 4.902], [1.341, 14.5, 7.049], [3.105, 1.735, 0.793], [7.267, 11.634, 0.015], [5.698, 3.364, 8.396], [6.651, 13.109, 6.128], [9.644, 4.254, 13.61], [14.392, 10.215, 9.93], [10.739, 10.663, 10.223], [5.101, 4.88, 0.211], [0.789, 4.385, 0.305], [11.765, 3.728, 10.954], [6.21, 11.861, 10.425], [2.041, 10.397, 4.189], [13.463, 6.465, 12.682], [9.445, 3.864, 2.93], [0.326, 10.99, 7.794], [8.323, 10.509, 7.769], [9.258, 1.087, 12.183], [11.834, 7.068, 1.292], [13.892, 4.331, 11.75], [9.542, 14.015, 8.655], [8.803, 8.292, 7.322], [14.413, 13.59, 4.007], [12.47, 9.755, 13.582], [11.125, 12.18, 4.797], [5.067, 5.962, 10.216], [5.93, 0.549, 10.611], [7.539, 8.519, 10.802], [6.254, 10.908, 6.61], [14.55, 12.219, 13.391], [5.569, 9.641, 10.216], [3.983, 5.158, 2.239], [6.182, 2.826, 0.562], [2.681, 10.892, 7.768], [6.667, 1.317, 7.669], [12.771, 5.366, 8.062], [6.999, 6.17, 4.315], [13.017, 13.92, 10.109], [12.815, 1.903, 1.71], [6.648, 0.999, 3.777], [6.652, 5.202, 11.784], [8.725, 9.774, 3.603], [12.657, 12.371, 3.04], [3.087, 3.249, 11.67], [2.086, 13.343, 10.737], [1.704, 3.713, 8.013], [11.737, 10.24, 5.945], [5.748, 0.056, 12.89]]}}, "structure_relaxed_by_dft": {"cubic_cell_side_angstrom": 14.582, "positions_angstrom": {"As": [[10.986, 2.456, 13.055], [11.795, 3.402, 6.676], [1.971, 13.943, 13.316], [2.025, 4.216, 2.314], [13.956, 7.109, 2.06], [6.268, 7.509, 12.527], [12.371, 7.057, 6.854], [0.457, 7.615, 11.855]], "Ge": [[11.057, 12.648, 10.352], [8.439, 3.425, 0.74], [0.169, 12.325, 11.27], [10.549, 1.916, 2.499], [8.697, 0.898, 10.366], [5.981, 12.474, 12.811], [3.77, 2.995, 7.075], [13.224, 0.966, 3.758], [2.84, 5.507, 11.407], [1.732, 2.822, 13.947], [7.321, 8.106, 2.702], [5.315, 11.112, 0.955], [0.442, 1.899, 6.69], [9.905, 8.717, 5.31]], "Se": [[14.467, 6.608, 5.724], [8.349, 8.004, 13.619], [3.583, 8.961, 5.124], [0.263, 1.069, 13.363], [10.951, 0.949, 4.625], [3.538, 12.269, 4.229], [5.765, 6.785, 6.005], [2.438, 7.036, 13.155], [4.178, 0.524, 6.91], [4.141, 11.109, 13.452], [8.796, 1.061, 1.163], [3.074, 8.89, 7.438], [1.142, 6.334, 9.938], [3.626, 5.941, 5.439], [3.711, 12.603, 1.924], [0.289, 8.982, 0.857], [4.219, 0.639, 4.397], [4.115, 3.65, 4.835], [12.918, 1.567, 7.748], [11.396, 9.5, 0.794], [14.26, 8.316, 4.145], [10.776, 9.845, 11.967], [9.514, 2.665, 7.251], [14.527, 2.79, 4.524], [9.063, 3.13, 9.497], [8.302, 6.729, 0.997], [7.332, 13.369, 3.65], [10.246, 12.169, 12.539], [5.201, 8.993, 2.049], [10.85, 6.538, 5.06], [1.624, 14.487, 6.547], [2.956, 2.21, 1.341], [7.402, 11.897, 0.126], [5.644, 3.401, 8.424], [7.762, 13.24, 5.948], [9.258, 4.129, 13.185], [0.202, 10.267, 10.075], [11.038, 10.345, 9.644], [4.923, 5.133, 0.082], [0.544, 4.551, 0.42], [11.922, 3.213, 10.979], [6.306, 12.122, 10.47], [2.02, 10.438, 4.259], [13.145, 6.294, 12.603], [9.884, 4.197, 2.511], [0.662, 11.427, 8.087], [8.268, 10.516, 7.965], [9.643, 0.488, 12.503], [11.605, 7.267, 1.476], [13.813, 4.075, 12.03], [9.62, 13.861, 8.866], [8.487, 8.327, 7.178], [14.282, 13.441, 4.05], [13.128, 9.415, 13.789], [10.998, 12.151, 4.826], [4.749, 5.997, 10.078], [6.285, 0.787, 10.683], [7.254, 8.623, 10.636], [6.42, 11.529, 6.871], [0.31, 12.197, 13.645], [5.398, 9.999, 10.236], [3.865, 5.811, 2.048], [6.066, 3.221, 0.842], [3.001, 11.161, 8.011], [6.581, 1.451, 7.317], [12.272, 5.145, 8.286], [7.083, 6.219, 4.157], [13.118, 13.806, 10.322], [12.665, 1.492, 1.515], [6.361, 0.965, 3.676], [6.46, 5.268, 11.531], [8.815, 9.813, 3.463], [12.526, 12.219, 3.053], [3.006, 3.197, 11.932], [2.179, 13.527, 10.921], [1.654, 3.514, 7.967], [11.591, 10.245, 6.068], [5.912, 0.294, 12.946]]}}, "run_times": ["melt and quench on a learned NEP in LAMMPS, and an anneal on PET-MAD-S 1.6, 6 runs (100 atoms): 648 to 734 s each on 4 vCPUs (Intel Xeon).", "r²SCAN+rVV10 relaxation in VASP, 6 runs (100 atoms): 418 to 1,949 s each on 16 vCPUs (AMD EPYC, Intel Xeon).", "r²SCAN response to a field in VASP, 4 runs (100 atoms): 1,123 to 1,448 s each on 16 vCPUs (AMD EPYC, Intel Xeon).", "r²SCAN+rVV10 force constants in VASP, 4 runs (100 atoms): 442 to 769 s each on 16 vCPUs (AMD EPYC).", "r²SCAN+rVV10 elastic constants in VASP, 6 runs (100 atoms): 684 to 1,363 s each on 16 vCPUs (AMD EPYC, Intel Xeon).", "HSE06 levels in VASP, 4 runs (100 atoms): 166 to 233 s each on 16 vCPUs (AMD EPYC, Intel Xeon).", "r²SCAN optical spectrum in VASP, 4 runs (100 atoms): 495 to 714 s each on 16 vCPUs (AMD EPYC, Intel Xeon)."]}